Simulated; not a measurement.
{"formula": "CuMg2AlSe4", "space_group": "I-42m", "property": "point defect", "of": {"defect": "N on Se's site"}, "method": {"name": "HSE06 supercell at one k-point, with the atoms held where r²SCAN left them after a search in PBEsol, and corrected for its size", "program": "VASP 6.6.1, with our DFT code for the band gap and the permittivities, and pydefect 0.10.1 for the correction", "known_error": "Only two deep acceptors' levels were checked, which were 0.06 and 0.13 eV deeper than measured; it binds localised holes less deeply than our study in r²SCAN, by up to 2 eV in the widest gaps."}, "notes": ["Charges from +1 to −1 were calculated, in a supercell of 48 atoms whose images lie 10.8 Å apart. There, at one mean-value k-point, away from Γ, VASP relaxed ten defect structures with PBEsol, and then, with r²SCAN, the best at each charge that the defect held. A relaxation stops, often at its first step in the second functional, once it is predicted to gain under 4 meV more in the first or 8 meV in the second, and that gain is counted. One that runs out of steps may have up to 50 meV left. The size correction (after Kumagai and Oba) uses a static permittivity of 7.5 to 7.7 by axis.", "Only the nearest neighbours are listed, so longer bonds may be left out.", "The remaining notes are on the crystal's structure and ground state.", "r²SCAN puts Cu's and Ag's filled d levels too high, so such a compound's gap is typically 0.6 to 1.1 eV too narrow, and can close."], "caution": "Some of these results are doubtful; see the notes after them.", "values": {"host_band_gap_eV": 2.72, "stable_charges": [0, -1], "further_charges_may_be_stable": true, "transition_levels": [{"charges": "0/-1", "above_valence_band_eV": 0.45, "below_conduction_band_eV": 2.26}]}, "structure": {"cell": {"a": 5.767, "c": 11.493}, "sites": [["Cu", "2a", 0, 0, 0], ["Mg", "4d", 0, 0.5, 0.25], ["Al", "2b", 0, 0, 0.5], ["Se", "8i", 0.2457, 0.2457, 0.3844]], "relaxed_in": "r²SCAN", "starting_structure": "a calculated one from the Alexandria database"}, "ground_state": {"method": "r²SCAN", "program": "our DFT code", "energy_above_hull_meV_per_atom": 18, "magnetic_order": "none"}, "notes_on_the_results": {"notes": ["VASP then ran HSE06 on two of the defect's structures and on the perfect cell, with the atoms held. Those are the states that were stable in r²SCAN or might become so, and the hybrid hasn't tested any other charge. The valence-band top is the perfect cell's highest level, moved by r²SCAN's step from its k-point to the true top, and the gap of 2.7 eV is HSE06's by our DFT code.", "As the Fermi level rises through the gap, the defect's charge goes from 0 to −1. (0/−1) lies 0.45 eV above the valence-band top and 2.26 eV below the conduction-band bottom. No positive state was found to be stable in the gap (but no starting structure put a second hole into the first one's distortion).", "Counting from the valence-band top, the study from r²SCAN's energies, in the same gap, has (0/−1) at 0.74 eV. That study's energy at a charge of 0 isn't plain r²SCAN's, whose self-interaction tends to spread a carrier. The trapped hole's energy is taken from its orbital, as calculated in the same structure without that carrier.", "At a charge of −1, it has 1 Al at 1.83 Å, 1 Cu at 1.93 Å and 2 Mg at 2.04 Å, where Se had 1 Al at 2.40 Å, 1 Cu at 2.46 Å and 2 Mg at 2.56 Å, and lies 0.3 Å off the site, and one Cu atom has moved 1.0 Å towards the defect's site. At a charge of 0, with one unpaired electron and 56% of the atoms' spin on one Cu, it has 1 Al at 1.86 Å, 1 Cu at 1.92 Å and 2 Mg at 2.10 Å, where Se had 1 Al at 2.40 Å, 1 Cu at 2.46 Å and 2 Mg at 2.56 Å, and one Cu atom has moved 0.8 Å towards the defect's site.", "With self-interaction taken out, the study in r²SCAN traps a hole 0.74 eV from the valence-band top, at a charge of 0. Methods can differ by half an eV or more on such a carrier, even on one structure.", "HSE06 often makes so wide a gap too narrow, by a few tenths of an eV or, in the widest, by over 2 eV, so levels may lie further from one edge or both than is given, and one just inside the true gap may be missed."]}, "run_times": {"this_property": ["Our DFT code, r²SCAN single point (8 atoms, 75 k-points): 10 s on 4 vCPUs (AMD EPYC).", "Our DFT code, HSE06 single point with band energies (8 atoms, 75 k-points, bands at 2 k-points): 40 s on 16 vCPUs (AMD EPYC).", "Our DFT code, r²SCAN single point with band energies (8 atoms, 5×5×5 k-mesh, bands at 4 k-points): 11 s on 4 vCPUs (AMD EPYC).", "Our DFT code, r²SCAN DFPT Γ-point phonons, permittivity and Born charges with their ground state (8 atoms, 75 k-points, further k-points of its own for the field's response): 34 s on 16 vCPUs (AMD EPYC).", "pydefect, finite-size charge corrections, 14 runs: 2 to 3 s each on 4 vCPUs, summing to 34 s.", "Its runs, timed or not, include those on the perfect crystal, and the semilocal search for the defect's structures."]}}